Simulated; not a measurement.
{"formula": "SrO2", "space_group": "C2/c", "property": "Bader charges", "method": {"name": "r²SCAN, with Bader's analysis of the density", "program": "our DFT code", "known_error": "In our tests on over 100 crystals, our DFT code's and VASP's mean charges of an element differed by 0.01 e in the median, and by about 0.3 e at most, in perchlorates, where our DFT code's match a calculation with all the electrons."}, "notes": ["A Bader charge is not an oxidation state: in a salt it's usually smaller, and in an alloy it also counts how the atoms share the space.", "Our own script averages the atoms' charges, and gives any maximum of the density on a bond between two like atoms of a non-metal or metalloid to those atoms.", "The remaining notes are on the crystal's structure and ground state.", "The gap in r²SCAN is typically 20 to 30% too narrow, by our tests."], "structure": {"cell": {"a": 7.45, "b": 3.738, "c": 7.242, "beta": 119.56}, "sites": [["Sr", "4e", 0, 0.1773, 0.25], ["O", "8f", 0.171, 0.3242, 0.0245]], "relaxed_in": "r²SCAN", "starting_structure": "a calculated one from the Open Quantum Materials Database"}, "values": {"mean_charges_e": {"Sr": 1.62, "O": -0.81}, "mean_basin_volumes_Å3": {"Sr": 16.4, "O": 13.8}}, "ground_state": {"method": "r²SCAN", "program": "our DFT code", "energy_above_hull_meV_per_atom": 0, "magnetic_order": "none"}, "run_times": {"this_property": ["Our DFT code, r²SCAN single point with Bader charges (6 atoms, 450 k-points): 9 s on 4 vCPUs (AMD EPYC)."]}}